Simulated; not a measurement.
{"formula": "NbAuGaAl", "space_group": "Pmmm", "property": "electric field gradients and quadrupole couplings", "method": {"name": "r²SCAN", "program": "dft", "known_error": "These runs use's own PAW data, which differ from the ground state's."}, "notes": ["The gradients are for atoms at rest. Vzz is the tensor's principal value of largest size. A coupling is the size of eQVzz/h, for the isotope's tabulated quadrupole moment Q (Stone, IAEA, INDC(NDS)-0833, 2021).", "Spin–orbit coupling is left out, which can move the gradients at and beside Au. In our tests it moved some heavy elements' by next to nothing, and Bi's in Bi₂Se₃ by over half."], "caution": "Some of these results are doubtful; see the notes after them.", "values": {"sites": {"Nb": {"Vzz_1e21_V_per_m2": 1.64, "asymmetry": 0.48, "isotope": "93Nb", "quadrupole_coupling_size_MHz": 12.7, "highest_NQR_line_MHz": 2.07}, "Au": {"Vzz_1e21_V_per_m2": 28.3, "asymmetry": 0.34, "Vzz_axis": "along a", "isotope": "197Au", "quadrupole_coupling_size_MHz": 374, "highest_NQR_line_MHz": 191}, "Ga": {"Vzz_1e21_V_per_m2": 9.62, "asymmetry": 0.11, "isotope": "69Ga", "quadrupole_coupling_size_MHz": 39.8, "highest_NQR_line_MHz": 19.9}, "Al": {"Vzz_1e21_V_per_m2": 2.89, "asymmetry": 0.27, "isotope": "27Al", "quadrupole_coupling_size_MHz": 10.3, "highest_NQR_line_MHz": 3.03}}}, "structure": {"cell": {"a": 3.775, "b": 4.062, "c": 4.209}, "sites": [["Nb", "1a", 0, 0, 0], ["Au", "1g", 0, 0.5, 0.5], ["Ga", "1f", 0.5, 0.5, 0], ["Al", "1d", 0.5, 0, 0.5]], "relaxed_in": "r²SCAN", "starting_structure": "a calculated one from the Alexandria database"}, "ground_state": {"method": "r²SCAN", "program": "dft", "energy_above_hull_meV_per_atom": 35, "magnetic_order": "none"}, "notes_on_the_results": {"notes": ["By Löwdin's projections in the DFT code, Au's d orbitals hold 9.55 electrons, and dxy + dx²−y² − (dxz + dyz)/2 − dz² is −0.04, with z along the axis of Vzz. These counts move charge from anions to cations, so they compare only between sites with like neighbours, and to about 0.03 electron. A positive imbalance makes Vzz more positive, but uneven p orbitals, which aren't counted, often outweigh it.", "The gradient at Au is less sure than the known error says. Those of linear gold(I) were 11 to 38% too small, and those of square-planar gold(III) up to 1.9 mm/s off, most of all where the measured one is near zero.", "At Nb, Ga and Al, a coarser mesh of k-points may change the gradient by up to a quarter, or by 0.04 × 10²¹ V/m² where it is small."]}, "run_times": {"this_property": ["r²SCAN single point with electric field gradients (4 atoms, 15,162 k-points): 3.5 min on 4 vCPUs (Intel Xeon).", "r²SCAN single point with electric field gradients on a coarser k-mesh as a check (4 atoms, 5,880 k-points): 53 s on 4 vCPUs (Intel Xeon).", "r²SCAN single point (4 atoms, 3,276 k-points): 35 s on 4 vCPUs (AMD EPYC).", "Together these used 20 vCPU-minutes."]}}